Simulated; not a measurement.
{"formula": "C10H12S4", "space_group": "P-1", "property": "effective masses", "method": {"name": "r²SCAN+rVV10 without spin–orbit coupling or phonons, as the bare bands' conductivity masses, averaged over each edge's carriers at 300 K", "program": "The DFT code and BoltzTraP2 26.3.1", "known_error": "We have no test on crystals of molecules, whose masses depend strongly on the functional, and whose real carriers often hop as small polarons."}, "notes": ["A carrier's mass is the harmonic mean over directions.", "The distance to the next band is the least at one k-point, among the states within 0.1 eV of the edge.", "The remaining notes are on the crystal's structure and ground state.", "In a crystal of molecules, the gap in r²SCAN+rVV10 was typically 35 to 45% narrower than by G₀W₀ in our tests."], "values": {"electron_mass_mₑ": 2.2, "electron_masses_by_direction_mₑ": {"at 4° from b": 0.92, "at 5° from the normal to the bc plane": 4.6, "at 11° from the normal to the ab plane": 18}, "electron_density_of_states_mass_mₑ": 4.8, "effective_density_of_conduction_states_at_300_K_per_cm3": 2.6e+20, "conduction_bottom_at": "Γ", "distance_to_the_next_conduction_band_eV": 0.19, "hole_mass_mₑ": 1.5, "hole_masses_by_direction_mₑ": {"at 16° from the normal to the bc plane": 0.75, "at 22° from the normal to the ab plane": 2.0, "at 13° from b": 4.8}, "hole_density_of_states_mass_mₑ": 1.7, "effective_density_of_valence_states_at_300_K_per_cm3": 5.6e+19, "valence_top_at": "Γ", "distance_to_the_next_valence_band_eV": 1.03}, "structure": {"cell": {"a": 5.963, "b": 6.28, "c": 7.767, "alpha": 107.12, "beta": 100.11, "gamma": 95.57}, "sites": [["C", "2i", 0.0151, 0.1132, 0.0298], ["C", "2i", 0.2671, 0.7652, 0.5774], ["C", "2i", 0.3129, 0.1916, 0.6901], ["C", "2i", 0.3878, 0.0084, 0.1884], ["C", "2i", 0.4097, 0.984, 0.7003], ["H", "2i", 0.2297, 0.7662, 0.4344], ["H", "2i", 0.1413, 0.1862, 0.7224], ["H", "2i", 0.1007, 0.7403, 0.616], ["H", "2i", 0.4191, 0.3471, 0.785], ["H", "2i", 0.3501, 0.6186, 0.5803], ["H", "2i", 0.2915, 0.2012, 0.5496], ["S", "2i", 0.2097, 0.753, 0.0405], ["S", "2i", 0.2774, 0.2568, 0.1726]], "relaxed_in": "r²SCAN+rVV10", "starting_structure": "a measured one from the Crystallography Open Database"}, "ground_state": {"method": "r²SCAN+rVV10", "program": "dft", "energy_above_hull_meV_per_atom": 165, "magnetic_order": "none"}, "notes_on_the_results": {"notes": ["The remaining notes are on the crystal's structure and ground state.", "Its volume ends 8% smaller than in the measured structure from which it began. The calculation leaves out thermal and zero-point expansion."]}, "run_times": {"this_property": ["r²SCAN+rVV10 single point with band energies, 6 runs (26 atoms, 45 k-points): from 3 s (bands at 1 k-point) to 25 s (bands at 295 k-points) on 16 vCPUs, summing to 77 s.", "BoltzTraP2, band interpolation and Boltzmann transport (26 atoms, 4 bands, 648 irreducible k-points): 9 s on 4 vCPUs (Intel Xeon).", "Together these used 21 vCPU-minutes."]}}